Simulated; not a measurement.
{"formula": "CuVO3", "space_group": "R-3", "property": "point defect", "of": {"defect": "interstitial Cu"}, "method": {"name": "r²SCAN supercell at one k-point, searched from several starting structures in PBEsol, corrected for its size, and set against HSE06's band edges", "program": "VASP 6.6.1, with our DFT code for the band edges and the permittivity, and pydefect 0.10.1 for the correction", "known_error": "This sort of defect wasn't checked systematically, but donors' levels deeper than 0.1 eV were 0.4 eV from measured ones on average, and anion vacancies' 0.6 eV; formation energies were 0.5 eV off for Schottky and Frenkel pairs, nearly all in halides, and a like calculation of neutral oxygen vacancies was 0.8 eV off."}, "notes": ["Charges from +3 to −1 were calculated, in a supercell of 80 atoms whose images lie 9.9 Å apart. There, at one mean-value k-point, away from Γ, VASP relaxed eleven defect structures with PBEsol, and then, with r²SCAN, the best at each charge that the defect held. A relaxation stops, often at its first step in the second functional, once it is predicted to gain under 4 meV more in the first or 8 meV in the second, and that gain is counted. One that runs out of steps may have up to 50 meV left. The size correction (after Kumagai and Oba) uses a static permittivity of 17 to 46 by axis.", "Where Cu has a partly filled d or f shell, its levels are less sure, since r²SCAN misplaces such a shell.", "O₂ is taken as no richer than at 1000 K and 1 bar, and all else is at 0 K.", "Each charge's spin was chosen in PBEsol, at a k-point that splits degenerate levels, so a higher one may be the true one. Only its likeliest places were calculated, so a lower one may have been missed. Only the nearest neighbours are listed, so longer bonds may be left out.", "The remaining notes are on the crystal's structure and ground state.", "r²SCAN puts Cu's and Ag's filled d levels too high, so such a compound's gap is typically 0.8 to 1.5 eV too narrow, and can close."], "structure": {"cell": {"a": 4.929, "c": 14.059}, "sites": [["Cu", "6c", 0, 0, 0.1415], ["V", "6c", 0, 0, 0.3552], ["O", "18f", 0.0078, 0.37, 0.9237]], "relaxed_in": "r²SCAN", "starting_structure": "a calculated one from the Materials Project"}, "values": {"host_band_gap_eV": 1.45, "stable_charges": [1, 0], "transition_levels": [{"charges": "+1/0", "above_valence_band_eV": 1.05, "below_conduction_band_eV": 0.4}], "formation_energy_with_fermi_level_at_valence_band_top_eV": {"+1": 1.38, "0": 2.43}, "formation_energy_with_fermi_level_in_mid_gap_eV": 2.1, "growth_for_these_energies": {"favours_the_defect": "most", "chemical_potentials_from_elements_at_0_K_eV": {"Cu": 0.0}, "in_equilibrium_with": ["elemental Cu"]}, "opposite_growth": {"chemical_potentials_from_elements_at_0_K_eV": {"Cu": -0.05}, "in_equilibrium_with": ["solid V₆O₁₃ from the Materials Project", "solid Cu₂V₂O₇ from the Materials Project"], "adds_to_formation_energy_eV": 0.05}, "unpaired_electrons": {"+1": 0, "0": 1}, "capture_of_a_carrier": {"charge_before": 0, "captures": "hole", "zero_phonon_line_eV": 1.05, "relaxation_energy_eV": 0.19, "mean_phonon_energy_meV": 57, "huang_rhys_factor": 3.3, "classical_barrier_to_nonradiative_capture_eV": 1.02, "emission_peak_if_radiative_eV": 0.87, "emission_width_at_300_K_eV": 0.27}}, "ground_state": {"method": "r²SCAN", "program": "our DFT code", "energy_above_hull_meV_per_atom": 0, "magnetic_order": "none"}, "notes_on_the_results": {"notes": ["Aligned by the mean electrostatic potential, HSE06's valence-band top lies 0.66 eV below r²SCAN's, and its conduction-band bottom 0.09 eV above r²SCAN's, whose gap is 0.71 eV with the supercell's settings. Unless it is said below, a deep level stays put while those edges move, so its depth changes by that edge's shift.", "At a charge of +1, it has 3 O at 1.84 to 1.93 Å. At a charge of 0, with one unpaired electron, it has 3 O at 1.84 to 1.94 Å.", "At a charge of 0 the defect can capture a hole from the valence-band top, which frees 1.05 eV. The atoms then move, by 1.3 amu^½ Å in mass-weighted distance, and give 0.19 eV to phonons, so the emission peaks at 0.87 eV. Of that relaxation, 0.06 eV is the correction for the cell's size, mostly for the ions' polarisation beyond it. The motion and its forces are only those within the cell. By the forces that set off that motion, the phonons' mean energy is 57 meV, and so the Huang–Rhys factor is 3.3. That makes the band 0.24 eV wide at half its height in the cold, and 0.27 eV at 300 K. The two states' parabolas cross 1.0 eV up, which is the classical barrier to capture without light. Any error in HSE06's gap passes into these energies. Stiff modes rule the phonons' mean energy, so the Huang–Rhys factor is a lower bound. In our tests in GaN, this method's emission peaks were 0.15 to 0.9 eV too low."]}, "run_times": {"this_property": ["Our DFT code, r²SCAN single point (10 atoms, 98 k-points): 5 s on 4 vCPUs (AMD EPYC).", "Our DFT code, HSE06 single point with band energies (10 atoms, 196 k-points, bands at 6 k-points): 85 s on 16 vCPUs (AMD EPYC).", "Our DFT code, r²SCAN single point with band energies (10 atoms, 200 k-points, bands at 4 k-points): 5 s on 4 vCPUs (AMD EPYC).", "Our DFT code, r²SCAN DFPT Γ-point phonons, permittivity and Born charges with their ground state (10 atoms, 432 k-points, further k-points of its own for the field's response): 3.4 min on 4 vCPUs (Intel Xeon Platinum 8259CL).", "pydefect, finite-size charge corrections, 16 runs: 2 to 3 s each on 4 vCPUs (AMD EPYC), summing to 41 s.", "Its runs, timed or not, include those on the perfect crystal, and any on an element, but not those behind its hull of competing phases."]}}